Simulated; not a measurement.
{"formula": "Ag2IrCl2F4", "space_group": "P-1", "property": "effective masses", "method": {"name": "r²SCAN without spin–orbit coupling or phonons, as the bare bands' conductivity masses, averaged over each edge's carriers at 300 K", "program": "The DFT code and BoltzTraP2 26.3.1"}, "notes": ["A carrier's mass is the harmonic mean over directions.", "The distance to the next band is the least at one k-point, among the states within 0.1 eV of the edge.", "Spin–orbit coupling on its heavy atoms can change the masses markedly.", "The moments are held in their order, which a real crystal may have lost at 300 K. Another order, even of nearly the same energy, can halve or double a heavy mass.", "Values are capped at 50 mₑ. A heavier mass is only rough, and the interpolation's noise can make it far too light.", "The remaining notes are on the crystal's structure and ground state.", "The magnetic orders were compared without spin–orbit coupling, which is strong on Ir, and can change which is lowest.", "r²SCAN can choose the wrong magnetic order, or give one to a crystal that really has none."], "caution": "Some of these results are doubtful; see the notes after them.", "values": {"electron_mass_mₑ": "over 50", "electron_masses_by_direction_mₑ": {"at 5° from [101]": "over 50", "at 3° from [10−1]": "over 50", "at 4° from the normal to the ac plane": "over 50"}, "electron_density_of_states_mass_mₑ": 30, "effective_density_of_conduction_states_at_300_K_per_cm3": 4.1e+21, "distance_to_the_next_conduction_band_of_its_spin_eV": 1.61, "hole_mass_mₑ": 1.3, "hole_masses_by_direction_mₑ": {"at 16° from the normal to the ac plane": 0.98, "at 22° from c": 1.3, "at 23° from a": 2.3}, "hole_density_of_states_mass_mₑ": 1.4, "effective_density_of_valence_states_at_300_K_per_cm3": 4.4e+19, "distance_to_the_next_valence_band_of_its_spin_eV": 0.32}, "structure": {"cell": {"a": 5.612, "b": 5.895, "c": 6.222, "alpha": 61.91, "beta": 89.61, "gamma": 64.43}, "sites": [["Ag", "2i", 0.2025, 0.5613, 0.6936], ["Ir", "1a", 0, 0, 0], ["Cl", "2i", 0.2379, 0.0374, 0.6871], ["F", "2i", 0.1265, 0.2193, 0.071], ["F", "2i", 0.3127, 0.6373, 0.2519]], "relaxed_in": "r²SCAN", "starting_structure": "a calculated one from the Alexandria database"}, "ground_state": {"method": "r²SCAN", "program": "dft", "energy_above_hull_meV_per_atom": 0, "magnetic_order": "antiferromagnetic", "kind_of_order_is_decided_in_this_method": false}, "notes_on_the_results": {"notes": ["Electrons: 200 mₑ at 5° from [101], 370 at 3° from [10−1] and 1100 at 4° from the normal to the ac plane, with a harmonic mean of 340. Their density-of-states mass, with all bands and valleys, is 30.0 mₑ. At the edge's own wavevector, the next band of its spin lies 1.67 eV higher. Among the states within 0.1 eV of the edge, that vertical distance falls to about 1.61 eV.", "The gap of these bands, 0.36 eV, is well under HSE06's, 1.68, so their edges may be other states than the real ones, or have other shapes.", "The magnetic cell is twice as large as the crystal's primitive cell. That folds the bands, so the next band can be the same one, brought from another wavevector.", "The remaining notes are on the crystal's structure and ground state.", "The crystal's relaxation began in space group C2/m with 9 atoms in the primitive cell, and didn't keep that symmetry.", "The magnetic order is undecided, since the lowest states are too close to rank with confidence.", "Without a U, the gap in r²SCAN of a compound with moments on an open d shell can be several times too narrow."], "on_the_method": {"known_error": "We have no test on magnets or on bands as narrow as its electrons', whose masses depend strongly on the functional, and whose real carriers often hop as small polarons."}}, "run_times": {"this_property": ["r²SCAN single point with band energies, 6 runs (18 atoms, 120 k-points, spin-polarised): from 32 s (bands at 1 k-point) to 96 s (bands at 320 k-points) on 16 vCPUs (Intel Xeon), summing to 5.7 min.", "BoltzTraP2, band interpolation and Boltzmann transport (18 atoms, 6 bands, 612 irreducible k-points): 7 s on 4 vCPUs (AMD EPYC).", "Together these used 91 vCPU-minutes."]}}